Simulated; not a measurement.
{"formula": "Na2NiInO4", "space_group": "P2/m", "property": "Bader charges", "method": {"name": "r²SCAN+U (U = 2.4 eV on Ni), with Bader's analysis of the density", "program": "our DFT code", "known_error": "In our tests on over 100 crystals, our DFT code's and VASP's mean charges of an element differed by 0.01 e in the median, and by about 0.3 e at most, in perchlorates, where our DFT code's match a calculation with all the electrons."}, "notes": ["A Bader charge is not an oxidation state: in a salt it's usually smaller, and in an alloy it also counts how the atoms share the space.", "Our own script averages the atoms' charges, and gives any maximum of the density on a bond between two like atoms of a non-metal or metalloid to those atoms.", "Electrons between the atoms, as in an electride, count as an atom's unless the density has a maximum there.", "The remaining notes are on the crystal's structure and ground state.", "r²SCAN+U can choose the wrong magnetic order, or give one to a crystal that really has none."], "caution": "The crystal's structure or ground state is in some doubt; see the notes after the results.", "structure": {"cell": {"a": 5.297, "b": 3.156, "c": 5.609, "beta": 107.86}, "sites": [["Na", "1a", 0, 0, 0], ["Na", "1e", 0.5, 0.5, 0], ["Ni", "1f", 0, 0.5, 0.5], ["In", "1g", 0.5, 0, 0.5], ["O", "2m", 0.2251, 0, 0.7084], ["O", "2n", 0.235, 0.5, 0.2966]], "relaxed_in": "r²SCAN+U (U = 2.4 eV on Ni)", "starting_structure": "a calculated one from the Alexandria database"}, "values": {"mean_charges_e": {"Na": 0.86, "Ni": 1.4, "In": 1.88, "O": -1.25}, "mean_basin_volumes_Å3": {"Na": 7.7, "Ni": 8.3, "In": 11.5, "O": 13.5}}, "ground_state": {"method": "r²SCAN+U", "program": "our DFT code", "energy_above_hull_meV_per_atom": 65, "magnetic_order": "ferromagnetic", "kind_of_order_is_decided_in_this_method": false}, "notes_on_the_results": {"notes": ["The remaining notes are on the crystal's structure and ground state.", "The magnetic order is undecided, since the lowest states are too close to rank with confidence.", "The crystal comes out as a metal with its U, which suits insulators: a U favours moments, and an order of charges or orbitals that would open a gap can be missed."]}, "run_times": {"this_property": ["Our DFT code, r²SCAN+U single point with Bader charges (8 atoms, 1,024 k-points, spin-polarised): 45 s on 16 vCPUs (Intel Xeon)."]}}